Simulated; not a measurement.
{"formula": "Sr5Au2Zn", "space_group": "I4/mcm", "property": "magnetic moments under pressure", "method": {"name": "r²SCAN, from cells of slightly less and more volume with the shape and atoms relaxed, at 0 K", "program": "dft", "known_error": "In our tests of r²SCAN on three strongly magnetic metals, the net moment's fall with pressure was within 12% of the measured one in two of them, but three times too small in YFe₂, and in 29 crystals whose d ln m/d ln V was 1 or more, another meta-GGA found no magnetic order in half, and typically differed by a factor of two in the rest."}, "notes": ["The values leave out spin–orbit coupling."], "caution": "The crystal's structure or ground state is in some doubt; see the notes after the results.", "values": {"log_moment_slope_with_log_volume": -1.67, "hydrostatic_bulk_modulus_GPa": 26.9}, "structure": {"cell": {"a": 8.42, "c": 15.567}, "sites": [["Sr", "4c", 0, 0, 0], ["Sr", "16l", 0.1681, 0.6681, 0.1404], ["Au", "8h", 0.3728, 0.8728, 0], ["Zn", "4a", 0, 0, 0.25]], "relaxed_in": "r²SCAN", "starting_structure": "a calculated one from the Alexandria database"}, "ground_state": {"method": "r²SCAN", "program": "dft", "energy_above_hull_meV_per_atom": 7, "magnetic_order": "ferromagnetic"}, "notes_on_the_results": {"notes": ["With 2% less and more volume (steps of 0.02 in ln V), and the shape and atoms relaxed, in the same magnetic order, the pressure changes by +0.56 and −0.52 GPa, which is a bulk modulus of 26.9 GPa. Each 1% of volume changes a by 0.30% and c by 0.39%.", "The integral of the spin density's size, which is 0.15 μB per atom, changes by +3.14% when squeezed and by −3.56% when stretched, so d ln m/d ln V is −1.67. The net moment changes by −0.015 and +0.013 μB per formula unit.", "The remaining notes are on the crystal's structure and ground state.", "DFT often gives a metal weak moments that the real one lacks, so this one's may not be real."]}, "run_times": {"this_property": ["r²SCAN relaxation in a fixed cell, 5 runs (16 atoms, 200 k-points, spin-polarised): from 45 s (1 step) to 2.5 min (3 steps) on 16 vCPUs (Intel Xeon), summing to 7.1 min."]}}